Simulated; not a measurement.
{"formula": "Zr3Ru2Ir", "space_group": "P4/mmm", "property": "relaxed structure and formation energy", "method": {"name": "r²SCAN", "program": "dft", "known_error": "On alloys and other crystals with few anions or none in our tests, it missed measured formation enthalpies by 0.05 eV per atom and volumes by 1.5% on average. Its competing phases and elements may have used any of our builds. Put on one zero, their energies agreed within 0.13 meV per atom in nine of ten, but about one magnetic run in fifty ended in another state."}, "notes": ["A learned potential took the relaxation's first steps, and DFT finished it. No distortion of lower symmetry was looked for, except any that an order of spins or orbitals brings, so the crystal may be unstable against one.", "The values with spin–orbit coupling rest on a further run, with no atom moved. All the others leave it out.", "The hull is built from a list of measured and predicted phases of these elements, in the same method. Most of those were relaxed by a learned potential and then loosely by DFT, which in a few left the potential's cell as it was.", "In our tests the cohesive energies of 22 transition metals missed by 0.4 eV per atom on average, and a compound carries its elements' errors in proportion.", "The states at the Fermi level are averaged over about 0.1 eV.", "A label such as Zr1 counts that element's sites, in the structure's order.", "The formation energy is relative to ω-Zr (lower in r²SCAN than its usual form), hcp Ru and fcc Ir.", "Our list of phases has no other structure of this formula, so none was compared."], "values": {"formation_energy_eV_per_atom": -0.767, "energy_above_hull_meV_per_atom": 37, "cohesive_energy_eV_per_atom": 6.9, "band_gap_eV": 0.0, "states_at_fermi_level_per_eV_per_atom": 0.43, "unenhanced_sommerfeld_coefficient_mJ_per_K2_per_mol_of_atoms": 1.02, "density_g_per_cm3": 10.58, "volume_Å3_per_atom": 17.48, "magnetic_order": "none", "formation_energy_with_spin_orbit_eV_per_atom": -0.764, "band_gap_with_spin_orbit_eV": 0.0, "states_at_fermi_level_with_spin_orbit_per_eV_per_atom": 0.44, "dimensions_of_bonding": 3, "is_polar": false, "nearest_neighbours_Å": {"Zr–Ru": 2.82, "Zr–Ir": 2.83}, "neighbours": {"Zr1": "8 Ru at 2.84 Å and 6 Zr (2 at 3.22 and 4 at 3.29 Å)", "Zr2": "4 Ru at 2.82 Å, 4 Ir at 2.83 Å and 6 Zr (1 at 3.22, 1 at 3.24 and 4 at 3.29 Å)", "Ru": "8 Zr (4 at 2.82 and 4 at 2.84 Å), 1 Ir at 3.22 Å and 5 Ru (1 at 3.24 and 4 at 3.29 Å)", "Ir": "8 Zr at 2.83 Å, 2 Ru at 3.22 Å and 4 Ir at 3.29 Å"}, "lowest_mixture_of_other_formulas": [{"formula": "ZrRu", "space_group": "Pm-3m", "share_of_atoms": 0.667, "formation_energy_eV_per_atom": -0.72, "structure_is_from": "the Materials Project"}, {"formula": "ZrIr", "space_group": "Cmcm", "share_of_atoms": 0.333, "formation_energy_eV_per_atom": -0.972, "structure_is_from": "the Materials Project"}], "energy_above_that_mixture_meV_per_atom": 37}, "structure": {"cell": {"a": 3.29, "c": 9.685}, "sites": [["Zr", "1a", 0, 0, 0], ["Zr", "2g", 0, 0, 0.3327], ["Ru", "2h", 0.5, 0.5, 0.1674], ["Ir", "1d", 0.5, 0.5, 0.5]], "relaxed_in": "r²SCAN", "before_relaxation": {"source": "a calculated one from the Alexandria database", "space_group": "P4/mmm", "cell": {"a": 3.304, "c": 9.759}, "sites": [["Zr", "1a", 0, 0, 0], ["Zr", "2g", 0, 0, 0.3327], ["Ru", "2h", 0.5, 0.5, 0.1671], ["Ir", "1d", 0.5, 0.5, 0.5]]}}, "notes_on_the_results": {"notes": ["No lower state came from starting with parallel or opposed spins."]}, "run_times": {"relaxation_and_ground_state": ["The learned potential PET-MAD, first guess at the structure, which DFT may not use (6 atoms): 15 s on 4 vCPUs (AMD EPYC).", "r²SCAN single point, 11 runs: from 6 s (6 atoms, 384 k-points, light settings) to 32 s (12 atoms, 200 k-points, spin-polarised, light settings) on 4 vCPUs (AMD EPYC), summing to 2.8 min.", "r²SCAN single point (12 atoms, 200 k-points, spin-polarised, light settings): 12 s on 16 vCPUs (AMD EPYC).", "r²SCAN relaxation (6 atoms, 384 k-points, 5 steps): 15 s on 4 vCPUs (AMD EPYC).", "r²SCAN relaxation (6 atoms, 864 k-points, 4 steps): 8 s on 16 vCPUs (AMD EPYC).", "r²SCAN single point with band energies (6 atoms, 432 k-points, bands at 205 k-points): 17 s on 4 vCPUs (AMD EPYC).", "r²SCAN single point with density of states (6 atoms, 243 k-points, 1,944-point k-mesh for the density of states): 15 s on 4 vCPUs (AMD EPYC).", "r²SCAN+SOC single point with density of states (6 atoms, 243 k-points, 1,944-point k-mesh for the density of states): 16 s on 16 vCPUs (AMD EPYC).", "Together these used 25 vCPU-minutes."]}}